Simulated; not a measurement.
{"reaction": "Fe(acac)2 + H2O → Fe(OH)(acac) + Hacac", "what": "Exchange of acac in bis(acetylacetonato)iron with H2O, in the gas", "ligands": {"acac": "acetylacetonato", "OH": "hydroxo"}, "about": "Each species is calculated as one uncharged molecule in vacuum, in its lowest form found, whatever its form in a real solid, liquid or vapour. Molecules are chosen to fill series, and some have never been made.", "series": ["Exchange of acac in M(acac)2 with H2O, in the gas", "Exchange of X in FeX2 with H2O, in the gas"], "method": {"program": "The DFT code, in Gaussian basis sets, with all electrons and scalar relativity (X2C).", "structures": "Shapes, conformers and spins were searched with the learned potential OrbMol-v2. The lowest few of each spin were then relaxed in PBE0-D3(BJ), which also gave the harmonic vibrations. That used x2c-TZVPPall on C and H, and the energies' basis on other atoms.", "energies": "Single points on those structures, each with a search for lower electronic states, in x2c-TZVPPall (quadruple zeta from K on) with added diffuse functions, and with no counterpoise correction. Open shells are unrestricted, and so is a singlet where that lowers it. Each species has the spin that is lowest in ωB97M-V, which is the main method. ωB97M(2) is a double hybrid. Its second-order term can fail badly for a partly filled d shell, above all in the first row.", "thermal_terms": "An ideal gas at 1 bar, of rigid rotors with PBE0-D3(BJ)'s unscaled harmonic vibrations. The entropy of modes under about 100 cm⁻¹ is damped by Grimme's formula. Only one conformer counts, so entropies and free energies of floppy molecules are rough. All the methods share these terms, and the spin–orbit shift.", "charges_and_bond_orders": "Intrinsic charges and spin populations come from the DFT code's own form of intrinsic atomic orbitals, and bond orders are Wiberg–Mayer indices in similar orbitals.", "spin_orbit_coupling": "Only degenerate radicals' first-order lowering is counted, from their PBE0 orbitals, or for a free atom from the DFT code's built-in PBE atom."}, "check_against_measurements": "This reaction counts as unchecked, as the check had too few cases like it. On 30 measured exchange enthalpies (nearly all the mean, per ligand, of replacing all of a centre's halides, methyls or hydrides with HF or water), ωB97M-V is off by a mean of 5 kJ/mol (11%), and passes the marks that were set beforehand.", "check_of_the_search": "Of 139 random reactions that were searched again, with 2.5 times the effort and other random starts, 0 of 263 species and 2 of 32 saddles came out over 4 kJ/mol lower. The largest fall in a barrier was 41 kJ/mol (13%). The reaction enthalpies moved by a mean of 0.1 kJ/mol (0.04%). That leaves out 1 whose repeat hadn't ended.", "products_less_reactants": {"enthalpy_at_298_K_kJ_per_mol": {"ωB97M-V": 97.6, "PBE0-D3(BJ)": 101.3, "r²SCAN-D4": 107.8, "ωB97M(2)": 101.7}, "agreement": "The 4 values agree on its sign. They span 10 kJ/mol, or 10% of ωB97M-V's.", "its_parts_kJ_per_mol": {"ωB97M-V electronic energy": 98.5, "spin–orbit shift": 0.0, "PBE0-D3(BJ) zero-point energy": 3.2, "heating to 298 K": -4.1}, "PBE0-D3(BJ)_entropy_at_298_K_J_per_mol_K": 63, "ωB97M-V_Gibbs_energy_at_1_bar_kJ_per_mol": {"298 K": 79, "500 K": 65, "700 K": 51}, "D3(BJ)_dispersion's_part_of_PBE0's_value_kJ_per_mol": 7.2}, "barrier": {"path": "One step, in the reactant's spin, in which one molecule of the co-reactant binds to the centre, and passes a hydrogen to the leaving ligand's donor atom. No other mechanism was searched, and one may be faster. Any complex of the two reactants isn't calculated here. Where a Lewis acid meets a base such as NH3 or H2O, the barrier from their complex can be higher by 100 kJ/mol or more.", "search": "It's the lowest found in 24 tries with the learned potential OrbMol-v2, refined in ωB97M-V. Only the potential's own saddle, which lies close by, was followed downhill to both sides. ", "check_against_measurements": "This kind of step is unchecked, as the check had no such case. A check on 9 measured activation energies (of β-hydride elimination from alkyls of B, Al and Ga, and of the decay of SiH4, Si2H6 and GeH4) missed its marks, as only 5 gave a saddle in PBE0. With ωB97M-V added for such saddles, 9 of the same cases give one, and ωB97M-V is off by a mean of 10 kJ/mol (6.3%), and most on Si2H6, whose saddle lies under its products. Its changes between like molecules are 83% off, and too few are clear for a verdict.", "notes": ["PBE0-D3(BJ) gave no saddle here that could be followed down to both sides, so for this barrier the structures and vibrations of the saddle and the reactants are ωB97M-V's.", "In enthalpy the saddle lies below the separate products, so parting those takes more than this barrier."], "from_the_separate_reactants_to_the_saddle_without_tunnelling": {"enthalpy_at_298_K_kJ_per_mol": {"ωB97M-V": 20.5, "PBE0-D3(BJ)": 18.6, "r²SCAN-D4": 19.0, "ωB97M(2)": 25.7}, "agreement": "The 4 values agree on its sign. They span 7 kJ/mol, or 35% of ωB97M-V's.", "its_parts_kJ_per_mol": {"ωB97M-V electronic energy": 26.3, "spin–orbit shift": 0.0, "ωB97M-V zero-point energy": -1.7, "heating to 298 K": -4.1}, "ωB97M-V_entropy_at_298_K_J_per_mol_K": -129, "ωB97M-V_Gibbs_energy_at_1_bar_kJ_per_mol": {"298 K": 59, "500 K": 87, "700 K": 115}, "D3(BJ)_dispersion's_part_of_PBE0's_value_kJ_per_mol": -7.5}, "saddle_in_ωB97M-V_with_PBE0's_charges_and_orders": {"imaginary_wavenumber_cm⁻¹": 226, "breaking": [{"bond": "O–H", "length_Å": 1.321, "order": 0.32}, {"bond": "Fe–O", "length_Å": 3.732, "order": 0.0}], "forming": [{"bond": "O–H", "length_Å": 1.106, "order": 0.5}, {"bond": "Fe–O", "length_Å": 1.927, "order": 0.38}], "moving_hydrogen's_intrinsic_charge_e": 0.39, "centre's_intrinsic_charge_e": 1.39, "atoms_Å": "Fe 0.000 0.000 0.000; C -3.438 2.350 0.942; C -2.079 1.729 1.113; O -1.690 0.999 0.151; C -1.347 1.985 2.278; C -0.083 1.448 2.555; C 0.599 1.797 3.850; O 0.560 0.666 1.792; H -3.435 2.961 0.040; H -3.726 2.960 1.794; H -4.172 1.559 0.795; H -1.790 2.633 3.017; H 0.001 2.461 4.469; H 0.809 0.878 4.398; H 1.556 2.270 3.630; C 4.176 -2.424 -3.066; C 3.179 -1.602 -2.300; O 1.978 -2.032 -2.427; C 3.631 -0.508 -1.573; C 2.846 0.506 -0.985; C 3.534 1.613 -0.231; O 1.597 0.577 -1.080; H 5.189 -2.045 -2.969; H 4.133 -3.455 -2.717; H 3.888 -2.426 -4.117; H 4.701 -0.378 -1.528; H 4.615 1.506 -0.212; H 3.264 2.567 -0.683; H 3.146 1.614 0.788; O 0.123 -1.691 -0.916; H 1.165 -1.775 -1.722; H -0.257 -2.530 -0.665"}}, "rates": {"method": "Transition-state theory for this one path, with no tunnelling or recrossing, for a free precursor molecule in 100 Pa of the co-reactant. It's capped where the step or its reverse would outrun the collisions of hard spheres 5 Å across. Where the two bind by over about 90 kJ/mol, most of the precursor can be held as their complex, and reacts more slowly than this. It's the forward rate alone, in the high-pressure limit, so a small molecule at a reactor's pressure can be far slower, and a surface far faster. The rates aren't checked against measurements, and an error of 10 kJ/mol changes one 8-fold at 300 °C. The methods share their entropies, whose error can be tenfold too, and isn't in the spread.", "200 °C": {"log10_of_the_rate_per_s": {"ωB97M-V": -0.7, "PBE0-D3(BJ)": -1.1, "r²SCAN-D4": -1.8, "ωB97M(2)": -1.2}, "spread_across_methods_in_powers_of_ten": 1.1, "in_ωB97M-V": {"set_by": "the products' parting", "ΔH_kJ_per_mol": 96, "log10_of_the_prefactor_of_exp(−ΔH/RT)_per_s": 9.9}}, "300 °C": {"log10_of_the_rate_per_s": {"ωB97M-V": 1.2, "PBE0-D3(BJ)": 0.8, "r²SCAN-D4": 0.2, "ωB97M(2)": 0.8}, "spread_across_methods_in_powers_of_ten": 0.9, "in_ωB97M-V": {"set_by": "the products' parting", "ΔH_kJ_per_mol": 96, "log10_of_the_prefactor_of_exp(−ΔH/RT)_per_s": 9.9}}, "400 °C": {"log10_of_the_rate_per_s": {"ωB97M-V": 1.5, "PBE0-D3(BJ)": 1.7, "r²SCAN-D4": 1.7, "ωB97M(2)": 1.1}, "spread_across_methods_in_powers_of_ten": 0.6, "in_ωB97M-V": {"set_by": "the saddle", "ΔH_kJ_per_mol": 22, "log10_of_the_prefactor_of_exp(−ΔH/RT)_per_s": 3.2}}}, "species": [{"species": "Fe(acac)2", "name": "bis(acetylacetonato)iron", "formula": "C10H14FeO4", "spin": "quintet", "⟨S²⟩_in_ωB97M-V": 6.018, "spins_tried": ["singlet", "triplet", "quintet"], "electronic_energies_of_other_low_spins_over_this_one_kJ_per_mol": {"triplet": {"ωB97M-V": 50.8, "PBE0-D3(BJ)": 73.1, "r²SCAN-D4": 42.9, "ωB97M(2)": 29.8}}, "starts_relaxed": {"by the learned potential": 46, "by DFT, until clearly higher": 5}, "in_PBE0-D3(BJ)": {"bonds_to_the_centre": [{"ligand": "acac", "count": 2, "binds": "by 2 of its 2 possible donor atoms", "distances_Å": {"Fe–O": [1.953, 1.953]}, "sum_of_those_bonds'_orders": 0.63, "ligand's_intrinsic_charge_e": -0.7}], "angles_degrees": {"O–Fe–O": [92, 119]}, "centre's_charge_e": {"intrinsic": 1.4, "Bader": 1.51}, "centre's_intrinsic_spin_population": 3.74, "dipole_moment_D": 0.0, "highest_filled_level_eV": -5.48, "orbital_gap_eV": 4.32, "zero_point_energy_kJ_per_mol": 592.1, "entropy_at_298_K_J_per_mol_K": 568, "strongest_harmonic_infrared_bands_[cm⁻¹,km/mol]": [[1446, 459], [1473, 141], [1500, 236], [1573, 824], [1629, 844]], "atoms_Å": "Fe 0.000 0.000 0.000; C 0.923 0.652 -4.094; C 1.107 0.616 -2.606; O 0.117 0.186 -1.941; C 2.318 1.044 -2.052; C 2.610 1.058 -0.684; C 3.950 1.542 -0.220; O 1.815 0.684 0.230; H 1.801 1.030 -4.614; H 0.062 1.279 -4.332; H 0.696 -0.354 -4.450; H 3.085 1.389 -2.730; H 3.811 2.379 0.466; H 4.443 0.746 0.342; H 4.590 1.852 -1.044; C -1.538 -3.421 1.990; C -1.413 -1.990 1.563; O -0.463 -1.738 0.762; C -2.318 -1.043 2.053; C -2.304 0.318 1.729; C -3.335 1.229 2.323; O -1.469 0.869 0.949; H -2.367 -3.580 2.677; H -1.673 -4.048 1.107; H -0.607 -3.735 2.467; H -3.084 -1.388 2.732; H -3.898 1.706 1.518; H -4.023 0.705 2.984; H -2.833 2.024 2.878"}}, {"species": "H2O", "name": "water", "formula": "H2O", "smiles": "O", "spin": "singlet"}, {"species": "Fe(OH)(acac)", "name": "(acetylacetonato)(hydroxo)iron", "formula": "C5H8FeO3", "spin": "quintet", "⟨S²⟩_in_ωB97M-V": 6.016, "spins_tried": ["singlet", "triplet", "quintet"], "starts_relaxed": {"by the learned potential": 46, "by DFT, until clearly higher": 3}, "in_PBE0-D3(BJ)": {"bonds_to_the_centre": [{"ligand": "OH", "count": 1, "distances_Å": {"Fe–O": 1.802}, "bond_order": 0.65, "relaxed_force_constant_N_per_m": 326, "ligand's_intrinsic_charge_e": -0.65}, {"ligand": "acac", "count": 1, "binds": "by 2 of its 2 possible donor atoms", "distances_Å": {"Fe–O": [1.945, 1.949]}, "sum_of_those_bonds'_orders": 0.63, "ligand's_intrinsic_charge_e": -0.68}], "angles_degrees": {"O–Fe–O": [92, 130, 138]}, "centre's_charge_e": {"intrinsic": 1.33, "Bader": 1.41}, "centre's_intrinsic_spin_population": 3.73, "dipole_moment_D": 4.08, "highest_filled_level_eV": -6.1, "orbital_gap_eV": 4.36, "zero_point_energy_kJ_per_mol": 329.1, "entropy_at_298_K_J_per_mol_K": 452, "strongest_harmonic_infrared_bands_[cm⁻¹,km/mol]": [[579, 111], [1439, 291], [1577, 469], [1637, 306], [3950, 95]], "atoms_Å": "Fe 0.000 0.000 0.000; O -0.743 1.520 0.620; H -0.346 2.063 1.298; C -0.978 -3.348 -2.413; C -0.153 -2.433 -1.563; O -0.740 -1.385 -1.155; C 1.176 -2.766 -1.278; C 2.033 -2.004 -0.481; C 3.443 -2.457 -0.267; O 1.708 -0.925 0.107; H -1.848 -3.678 -1.842; H -1.354 -2.792 -3.274; H -0.420 -4.217 -2.756; H 1.567 -3.678 -1.705; H 3.618 -2.589 0.802; H 3.667 -3.385 -0.789; H 4.125 -1.675 -0.609"}}, {"species": "Hacac", "name": "acetylacetone (enol)", "formula": "C5H8O2", "smiles": "CC(=O)/C=C(/C)O", "spin": "singlet"}], "run_times": ["search over shapes, conformers and spins, with the learned potential OrbMol-v2, 4 runs (3 to 29 atoms): 13 to 255 s each on 4 vCPUs (AMD EPYC).", "PBE0-D3(BJ) relaxations and vibrations, in the DFT code (29 atoms): 4,205 s on 16 vCPUs (Intel Xeon).", "single points in four functionals, with PBE0's charges and bond orders, in the DFT code, 4 runs (29 to 32 atoms): 484 to 1,224 s each on 16 vCPUs (AMD EPYC).", "PBE0-D3(BJ) relaxations and vibrations, in the DFT code, 2 runs (3 to 15 atoms): 7 to 47 s each on 4 vCPUs (AMD EPYC).", "single points in four functionals, with PBE0's charges and bond orders, in the DFT code, 3 runs (3 to 15 atoms): 9 to 66 s each on 4 vCPUs (AMD EPYC).", "PBE0-D3(BJ) relaxations and vibrations, in the DFT code (17 atoms): 1,540 s on 8 vCPUs (AMD EPYC).", "single points in four functionals, with PBE0's charges and bond orders, in the DFT code (17 atoms): 576 s on 8 vCPUs (AMD EPYC).", "search for the saddle point, with the learned potential OrbMol-v2 (32 atoms): 497 s on 4 vCPUs (Intel Xeon).", "PBE0-D3(BJ) saddle search and vibrations, in the DFT code (32 atoms): 3,330 s on 16 vCPUs (AMD EPYC).", "ωB97M-V saddle search, relaxations and vibrations, in the DFT code (32 atoms): 1,354 s on 32 vCPUs (AMD EPYC)."]}